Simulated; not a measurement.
{"material": "amorphous SiO₂/largely crystalline HfO₂ with an oxide layer of 75% Ac and 25% Gd", "family": "dipole layers between amorphous silica and largely crystalline hafnia", "design": {"dopant": "Gd", "codopant": "Ac", "share": 75}, "added_cations_1e14_per_cm2": {"Ac": 5.44, "Gd": 1.81}, "method": "Learned potentials made this structure. NEP89 quenched the two films, and PET-MAD relaxed them, and then, with every mass set to 25 u, melted the middle of the stack at 5000 K, held it at 3200 K for 4.5 ps, cooled it to 1400 K in 9 ps and then to 100 K, and relaxed it. r²SCAN in VASP at 420 eV (PAW, Γ point, dipole correction) then relaxed it for up to 12 steps, towards 0.12 eV/Å. Atoms tagged 0 stayed where the potentials put them, and those tagged 2 moved as one body. A threshold shift is the vacuum step of a blank, which is the same stack with a layer of HfO₂, less this stack's. The learned potential is poor for open 4f shells, so it melted Y in place of Gd, and only the DFT relaxation tells the two apart. There Gd is trivalent, with its 4f electrons held in the core, so their levels are left out of the gap. Our DFT code has no PAW file of Eu, Gd or Yb with 4f in the core, so VASP calculated these cells. The undoped ones are our DFT code's.", "check_against_measurements": "This method missed its check: for six elements, differences between mean shifts were 0.32 V off, where 0.25 was allowed and predicting no change gives 0.44. That supports a large change's direction, and not its size. The other quantities are unchecked. No measured shift was compared for Ac. Measured with Gd alone, in other stacks: about −0.35 V from a cap of unknown dose, though +0.11 V without the gate's silicon overlayer (Caraveo-Frescas et al., Applied Physics Letters, 2012).", "limits": "There is no silicon channel, gate metal or fixed charge, and the layer was put at the interface by hand. The potentials have no explicit long-range electrostatics. PET-MAD's energies favour large dipoles more than r²SCAN's do, so it probably exaggerates differences between layers. The slab's free faces can set its gap. The melt's height is fixed by an assumed volume for each oxide, which the added thickness mostly repeats.", "note": "This is one small glass. Its step scatters from glass to glass by 0.6 to 1.2 V, depending on the layer, so only the mean of many is a prediction. A state's shares are of its weight inside VASP's PAW spheres, and another division would give other shares.", "zero_of_the_shifts": "The blank only adds HfO₂ to HfO₂, which should shift nothing, yet its vacuum step lies 0.26 ± 0.05 V from that of the stack with no layer, for an unknown cause. So the zero of these shifts is unsure by about that much, and those from the blank were mostly more negative than the measured ones.", "threshold_shift_of_all_cells_V": {"mean": -0.62, "standard_error": 0.065, "cells": 128, "mean_from_the_stack_with_no_layer": -0.355}, "r2SCAN": {"vacuum_step_hafnia_less_silica_eV": -1.661, "slab_gap_eV": 3.628, "highest_filled_state_shares": {"O": 0.84, "Si": 0.0, "Hf": 0.02, "Ac": 0.1, "Gd": 0.03}, "lowest_empty_state_shares": {"O": 0.15, "Si": 0.0, "Hf": 0.85, "Ac": 0.0, "Gd": 0.0}, "threshold_shift_V": 0.076, "largest_force_left_eV_per_angstrom": 0.21, "dopants": {"Ac": {"effective_coordination_number": 5.26, "oxygen_bond_angstrom": 2.507, "share_of_its_oxygens_on_Si": 0.48, "share_of_its_oxygens_on_Hf": 0.38}, "Gd": {"effective_coordination_number": 4.5, "oxygen_bond_angstrom": 2.228, "share_of_its_oxygens_on_Si": 0.3, "share_of_its_oxygens_on_Hf": 0.5}}, "Si_O_Si_bridges": 43, "oxygens_on_one_Si": 10, "O_O_bonds": 0}, "structure_from_the_learned_potentials": {"cell_angstrom": [10.5, 10.5, 30.0], "elements": "O O Si O O O O Si O O O Si O O O Si O Si Si O O O O O O O Si O Si Si O O O Si O O Si O Si O Si O O O O Si O O Si O Si O O O O Si O O Si O O Si Si O O Si Si O Si Si O O O Hf O Hf O Hf Hf Hf Hf Hf O O O O O Hf O O O O O O O Hf O Hf O Hf O Hf O O Hf O Hf O Hf O O O Hf O O O O Hf O O O O O Hf O Hf Hf O O O Hf O Hf O O O O Hf O Hf O O O O Ac Gd Ac O O O O Ac O O O O O O O O Gd Ac Ac Ac", "tags": "01110110011110011111010011011001010100000110011000001100011110110000110111122212122222121112121122212221112212111122212212121121121111112222212111111111111111111111", "positions_angstrom": [[8.967, 6.445, 8.378], [9.702, 5.519, 15.162], [0.592, 5.652, 14.293], [4.898, 6.72, 9.991], [9.405, 0.626, 8.264], [8.406, 6.299, 12.618], [9.301, 4.906, 10.529], [9.169, 3.607, 6.509], [5.308, 5.463, 5.551], [3.623, 0.262, 11.684], [7.38, 8.867, 12.508], [7.32, 7.308, 11.944], [3.613, 7.946, 11.874], [7.286, 8.563, 8.142], [1.901, 3.538, 7.791], [2.871, 9.338, 11.432], [8.212, 10.47, 10.508], [2.054, 4.373, 9.135], [9.624, 10.391, 9.692], [2.72, 9.396, 9.819], [4.008, 9.13, 7.631], [3.66, 4.656, 9.24], [6.119, 5.39, 7.983], [0.86, 5.498, 9.052], [2.688, 9.064, 14.833], [8.233, 0.663, 13.177], [3.455, 10.267, 8.626], [8.737, 3.53, 12.693], [4.105, 8.632, 15.621], [6.698, 5.622, 6.431], [3.082, 10.198, 5.469], [0.212, 0.585, 10.612], [2.336, 0.606, 7.803], [1.337, 8.756, 13.962], [7.866, 4.524, 6.084], [0.139, 9.644, 14.599], [9.377, 0.523, 6.638], [7.292, 7.122, 6.076], [1.704, 3.716, 6.189], [3.676, 7.601, 5.336], [1.979, 0.696, 6.208], [4.388, 7.075, 15.509], [5.875, 6.709, 12.369], [3.804, 6.419, 7.515], [4.608, 0.813, 9.149], [3.226, 3.642, 11.596], [6.082, 0.679, 11.548], [8.884, 2.026, 6.185], [8.414, 7.812, 9.053], [9.402, 3.874, 8.094], [4.685, 5.792, 8.706], [0.396, 0.261, 6.06], [1.918, 3.583, 10.564], [2.611, 2.952, 12.908], [2.661, 4.949, 5.626], [9.754, 5.168, 8.999], [0.123, 4.007, 5.827], [0.263, 5.047, 12.782], [7.489, 10.481, 11.924], [3.737, 5.191, 11.91], [7.614, 7.383, 10.386], [7.172, 8.71, 6.508], [9.257, 4.95, 12.148], [4.45, 2.703, 11.048], [8.358, 9.813, 6.139], [4.127, 9.036, 6.014], [3.829, 6.07, 5.932], [2.122, 2.226, 5.632], [4.474, 6.61, 11.555], [4.72, 1.122, 10.812], [5.762, 9.239, 5.842], [9.694, 8.766, 9.368], [10.382, 1.977, 15.01], [7.428, 3.404, 19.139], [1.986, 2.167, 18.842], [3.89, 9.556, 23.13], [0.389, 5.675, 24.61], [2.138, 1.72, 24.233], [3.86, 8.659, 19.185], [7.386, 4.312, 23.14], [5.607, 6.091, 20.536], [2.139, 6.972, 24.238], [9.129, 5.723, 22.658], [7.391, 8.12, 24.664], [9.126, 0.472, 22.647], [0.388, 8.118, 24.66], [3.866, 9.876, 20.87], [0.388, 4.309, 23.135], [7.333, 9.833, 20.933], [7.488, 0.824, 16.076], [5.708, 10.061, 18.878], [5.641, 8.442, 22.849], [7.464, 4.593, 20.893], [2.137, 5.722, 22.654], [3.932, 7.185, 20.821], [0.507, 8.627, 19.198], [7.386, 2.867, 24.662], [7.388, 9.558, 23.13], [9.135, 3.196, 22.846], [9.168, 5.916, 20.664], [9.137, 8.442, 22.846], [0.387, 9.557, 23.131], [7.383, 0.425, 24.604], [0.37, 4.591, 21.078], [7.252, 8.695, 18.999], [0.384, 9.865, 20.979], [9.134, 1.722, 24.232], [5.636, 3.196, 22.848], [2.114, 0.771, 20.519], [5.64, 5.724, 22.656], [3.88, 1.887, 20.577], [5.741, 2.244, 18.842], [0.421, 3.359, 19.46], [5.409, 9.531, 15.169], [3.89, 0.422, 24.603], [2.14, 3.193, 22.843], [0.388, 2.866, 24.655], [9.119, 0.689, 20.507], [5.635, 0.473, 22.644], [3.889, 8.117, 24.66], [2.242, 7.474, 19.042], [2.138, 8.443, 22.846], [7.638, 4.248, 17.22], [5.64, 6.971, 24.243], [7.6, 7.127, 20.255], [3.782, 3.455, 19.199], [5.636, 1.718, 24.233], [9.109, 9.747, 19.006], [3.894, 4.664, 20.962], [0.38, 0.425, 24.603], [5.688, 0.815, 20.515], [3.896, 3.68, 17.22], [2.197, 6.076, 20.564], [7.432, 1.878, 20.666], [0.26, 7.129, 20.554], [0.37, 1.878, 20.832], [7.385, 5.676, 24.62], [9.137, 6.973, 24.242], [3.885, 2.865, 24.662], [3.888, 4.309, 23.137], [2.135, 0.47, 22.65], [2.065, 4.68, 19.132], [3.888, 5.675, 24.612], [5.497, 7.451, 18.893], [5.498, 5.402, 16.673], [3.291, 3.418, 14.978], [0.302, 1.816, 12.612], [9.492, 4.925, 18.945], [5.571, 3.39, 15.134], [1.982, 10.032, 18.903], [10.449, 7.916, 17.472], [8.109, 2.915, 15.004], [2.95, 1.43, 15.664], [1.791, 4.919, 15.022], [5.592, 4.746, 19.066], [7.652, 7.797, 17.185], [3.817, 9.174, 17.154], [0.936, 7.215, 13.966], [1.582, 9.36, 12.436], [9.226, 2.266, 18.894], [9.228, 6.199, 17.116], [5.148, 1.048, 16.686], [7.946, 9.364, 15.077], [1.067, 0.524, 16.443]]}, "structure_after_r2SCAN": {"cell_angstrom": [10.5, 10.5, 30.0], "elements": "O O Si O O O O Si O O O Si O O O Si O Si Si O O O O O O O Si O Si Si O O O Si O O Si O Si O Si O O O O Si O O Si O Si O O O O Si O O Si O O Si Si O O Si Si O Si Si O O O Hf O Hf O Hf Hf Hf Hf Hf O O O O O Hf O O O O O O O Hf O Hf O Hf O Hf O O Hf O Hf O Hf O O O Hf O O O O Hf O O O O O Hf O Hf Hf O O O Hf O Hf O O O O Hf O Hf O O O O Ac Gd Ac O O O O Ac O O O O O O O O Gd Ac Ac Ac", "tags": "01110110011110011111010011011001010100000110011000001100011110110000110111122212122222121112121122212221112212111122212212121121121111112222212111111111111111111111", "positions_angstrom": [[8.967, 6.445, 8.378], [9.735, 5.762, 15.192], [0.609, 6.007, 14.304], [4.889, 6.73, 9.982], [9.405, 0.626, 8.264], [8.394, 6.395, 12.623], [9.326, 4.979, 10.543], [9.169, 3.607, 6.509], [5.308, 5.463, 5.551], [3.703, 0.237, 11.681], [7.34, 8.957, 12.494], [7.308, 7.391, 11.948], [3.575, 7.941, 11.854], [7.286, 8.563, 8.142], [1.901, 3.538, 7.791], [2.888, 9.356, 11.421], [8.179, 10.429, 10.426], [2.05, 4.373, 9.141], [9.63, 10.377, 9.684], [2.716, 9.412, 9.813], [4.008, 9.13, 7.631], [3.654, 4.665, 9.236], [6.119, 5.39, 7.983], [0.86, 5.498, 9.052], [2.719, 9.413, 14.882], [8.319, 0.756, 13.038], [3.455, 10.267, 8.626], [9.008, 3.706, 12.784], [4.177, 9.046, 15.635], [6.698, 5.622, 6.431], [3.082, 10.198, 5.469], [0.192, 0.572, 10.623], [2.336, 0.606, 7.803], [1.372, 9.098, 14.015], [7.866, 4.524, 6.084], [0.246, 10.174, 14.481], [9.377, 0.523, 6.638], [7.292, 7.122, 6.076], [1.704, 3.716, 6.189], [3.676, 7.601, 5.336], [1.979, 0.696, 6.208], [4.488, 7.492, 15.492], [5.866, 6.769, 12.353], [3.804, 6.419, 7.515], [4.608, 0.813, 9.149], [3.207, 3.664, 11.613], [6.125, 0.791, 11.512], [8.884, 2.026, 6.185], [8.414, 7.812, 9.053], [9.402, 3.874, 8.094], [4.685, 5.792, 8.706], [0.396, 0.261, 6.06], [1.91, 3.607, 10.576], [2.614, 3.035, 12.957], [2.661, 4.949, 5.626], [9.754, 5.168, 8.999], [0.123, 4.007, 5.827], [0.346, 5.539, 12.744], [7.504, 10.536, 11.856], [3.76, 5.204, 11.928], [7.599, 7.427, 10.387], [7.172, 8.71, 6.508], [9.375, 5.136, 12.158], [4.413, 2.722, 11.035], [8.358, 9.813, 6.139], [4.127, 9.036, 6.014], [3.829, 6.07, 5.932], [2.122, 2.226, 5.632], [4.468, 6.631, 11.549], [4.734, 1.153, 10.801], [5.762, 9.239, 5.842], [9.71, 8.753, 9.348], [10.446, 2.339, 15.14], [7.502, 3.882, 19.198], [2.106, 2.656, 18.911], [4.021, 10.086, 23.134], [0.52, 6.205, 24.614], [2.268, 2.25, 24.237], [3.988, 9.145, 19.206], [7.517, 4.842, 23.144], [5.736, 6.588, 20.54], [2.27, 7.502, 24.242], [9.26, 6.252, 22.662], [7.522, 8.65, 24.668], [9.257, 1.002, 22.65], [0.519, 8.648, 24.664], [3.998, 10.369, 20.906], [0.519, 4.839, 23.139], [7.449, 10.329, 20.964], [7.584, 1.24, 16.09], [5.829, 10.532, 18.907], [5.772, 8.972, 22.853], [7.599, 5.102, 20.922], [2.268, 6.251, 22.658], [4.055, 7.672, 20.826], [0.64, 9.129, 19.256], [7.517, 3.397, 24.666], [7.519, 10.088, 23.134], [9.266, 3.726, 22.85], [9.308, 6.398, 20.662], [9.268, 8.972, 22.85], [0.518, 10.087, 23.135], [7.514, 0.955, 24.608], [0.489, 5.084, 21.106], [7.387, 9.181, 19.016], [0.52, 10.374, 21.014], [9.265, 2.251, 24.236], [5.767, 3.725, 22.852], [2.245, 1.279, 20.539], [5.77, 6.254, 22.66], [4.005, 2.372, 20.608], [5.855, 2.715, 18.907], [0.547, 3.843, 19.494], [5.45, 9.965, 15.162], [4.021, 0.952, 24.607], [2.271, 3.722, 22.847], [0.519, 3.395, 24.659], [9.239, 1.214, 20.526], [5.766, 1.002, 22.648], [4.02, 8.647, 24.664], [2.357, 7.969, 19.09], [2.269, 8.972, 22.85], [7.761, 4.708, 17.34], [5.771, 7.501, 24.246], [7.769, 7.614, 20.243], [3.902, 3.934, 19.222], [5.767, 2.248, 24.237], [9.238, 10.245, 19.073], [4.022, 5.171, 20.999], [0.511, 0.955, 24.607], [5.807, 1.296, 20.524], [3.985, 4.135, 17.278], [2.324, 6.573, 20.577], [7.541, 2.361, 20.721], [0.377, 7.626, 20.583], [0.498, 2.376, 20.873], [7.516, 6.205, 24.624], [9.268, 7.502, 24.246], [4.016, 3.394, 24.666], [4.019, 4.839, 23.141], [2.266, 1.0, 22.654], [2.193, 5.167, 19.186], [4.019, 6.204, 24.616], [5.639, 7.952, 18.956], [5.62, 5.838, 16.685], [3.397, 3.819, 14.927], [0.293, 1.766, 12.713], [9.698, 5.442, 18.955], [5.683, 3.816, 15.201], [2.124, 10.511, 18.962], [10.606, 8.483, 17.498], [8.277, 3.394, 15.127], [3.083, 1.852, 15.723], [1.863, 5.327, 14.985], [5.702, 5.225, 19.112], [7.792, 8.27, 17.233], [3.902, 9.576, 17.183], [0.786, 7.631, 14.237], [1.62, 9.439, 12.428], [9.326, 2.78, 19.0], [9.418, 6.7, 17.124], [5.274, 1.505, 16.692], [7.975, 9.771, 15.046], [1.193, 0.883, 16.488]]}, "run_times": ["melt and quench of 2 cells with the learned potential PET-MAD, 64 runs (164 atoms): 2,941 to 5,178 s each on 4 vCPUs (AMD EPYC, Intel Xeon).", "r²SCAN relaxation in VASP, 128 runs (164 atoms): 1,108 to 4,688 s each on 16 vCPUs (AMD EPYC, Intel Xeon).", "HSE06 single point in VASP, 4 runs (164 atoms): 1,620 to 2,258 s each on 16 vCPUs (AMD EPYC, Intel Xeon)."]}